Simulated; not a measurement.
{"formula": "RbCuPaS3", "space_group": "Cmcm", "property": "Bader charges", "method": {"name": "r²SCAN+rVV10, with Bader's analysis of the density", "program": "our DFT code", "known_error": "In our tests on over 100 crystals, our DFT code's and VASP's mean charges of an element differed by 0.01 e in the median, and by about 0.3 e at most, in perchlorates, where our DFT code's match a calculation with all the electrons."}, "notes": ["A Bader charge is not an oxidation state: in a salt it's usually smaller, and in an alloy it also counts how the atoms share the space.", "Our own script averages the atoms' charges, and gives any maximum of the density on a bond between two like atoms of a non-metal or metalloid to those atoms.", "The values leave out spin–orbit coupling.", "The remaining notes are on the crystal's structure and ground state.", "Few compounds of Pa have been made, so a missing competing phase is likelier than usual.", "A partly filled 5f shell has several states in r²SCAN, and a calculation can end in one that is up to 0.1 eV per atom above the lowest, with another gap and another ranking of the magnetic orders.", "r²SCAN puts the filled 5f levels of protactinium too high and the empty ones too low, so the real gap may be much wider than r²SCAN's.", "With spin–orbit coupling a gap in r²SCAN+rVV10 is usually too narrow, so it needn't be nearer the real one than the gap without.", "r²SCAN+rVV10 can choose the wrong magnetic order, or give one to a crystal that really has none."], "caution": "The crystal's structure or ground state is in some doubt; see the notes after the results.", "values": {"mean_charges_e": {"Rb": 0.83, "Cu": 0.43, "Pa": 2.19, "S": -1.15}, "mean_basin_volumes_Å3": {"Rb": 26.9, "Cu": 13.6, "Pa": 19.8, "S": 29.8}}, "structure": {"cell": {"a": 4.025, "b": 14.291, "c": 10.408}, "sites": [["Rb", "4c", 0, 0.2587, 0.25], ["Cu", "4c", 0, 0.5348, 0.25], ["Pa", "4a", 0, 0, 0], ["S", "4c", 0, 0.9427, 0.25], ["S", "8f", 0, 0.3778, 0.5634]], "relaxed_in": "r²SCAN+rVV10", "starting_structure": "a calculated one from the Open Quantum Materials Database"}, "ground_state": {"method": "r²SCAN+rVV10", "program": "our DFT code", "energy_above_hull_meV_per_atom": 0, "magnetic_order": "antiferromagnetic"}, "notes_on_the_results": {"notes": ["The remaining notes are on the crystal's structure and ground state.", "The ground state's moments on protactinium are the spins alone, without the orbital moments that spin–orbit coupling brings. The real moments on protactinium, and their order, may be quite different, or they may vanish."]}, "run_times": {"this_property": ["Our DFT code, r²SCAN+rVV10 single point with Bader charges (24 atoms, 72 k-points, spin-polarised): 7.5 min on 16 vCPUs (Intel Xeon)."]}}